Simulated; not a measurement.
{"formula": "InPS4", "space_group": "P2_1/c", "property": "orbital make-up of the electronic states", "method": {"name": "r²SCAN+rVV10, with Löwdin's projections of the states", "program": "our DFT code", "known_error": "In our tests on 61 crystals, our DFT code and VASP agreed within 0.05 eV on a centre and 1 point on a share nine times in ten, but another choice of orbitals often changes a share by 10 to 60% of itself, and typically moves a centre by 0.1 eV, or by 0.3 for an early metal's d and 0.7 for a metal's p."}, "notes": ["Our DFT code projects the states on free atoms' orbitals, made orthogonal by Löwdin's method, and our own script averages over energy, so counts and shares are approximate.", "A shell's centre is the mean energy of the middle 80% of its filled states, over all its element's atoms, and its marks are the means around their 10% and 90% points. Its count includes its share of the bonds, so a formally empty shell has one too.", "Energies are from the valence-band top, and states are counted down to −17 eV. A shell may have gaps between its marks, so its centre is a mean and needn't be a level. Weight in a distant band can pull a mark far out, and the centre too.", "The shares of the highest filled and the lowest empty state are means over any states that are degenerate with them. Those within 0.3 eV can differ, since a flatter band nearby can outweigh that state.", "The rest of the states lies in shells that aren't named, such as most elements' outer s, or in no orbital, as between the atoms.", "These states are calculated without spin–orbit coupling, which would split In 5p.", "The remaining notes are on the crystal's structure and ground state.", "The gap in r²SCAN+rVV10 is typically 20 to 30% too narrow, by our tests."], "caution": "The crystal's structure or ground state is in some doubt; see the notes after the results.", "values": {"filled_shells": {"In 5s": {"electrons_per_atom": 0.9, "centre_eV": -6.07, "lower_mark_eV": -12.6, "upper_mark_eV": -3.6}, "In 5p": {"electrons_per_atom": 1.5, "centre_eV": null, "lower_mark_eV": null, "upper_mark_eV": -1.4}, "P 3p": {"electrons_per_atom": 2.8, "centre_eV": null, "lower_mark_eV": null, "upper_mark_eV": -4.1}, "S 3p": {"electrons_per_atom": 4.5, "centre_eV": -2.37, "lower_mark_eV": -5.9, "upper_mark_eV": -0.5}}, "shares_within_0.3_eV_of_the_valence_band_top_percent": {"S 3p": 97, "the rest": 2}, "shares_within_0.3_eV_of_the_conduction_band_bottom_percent": {"S 3p": 40, "In 5s": 34, "P 3p": 8, "In 5p": 2, "the rest": 16}, "shares_of_the_highest_filled_state_percent": {"S 3p": 97, "the rest": 2}, "shares_of_the_lowest_empty_state_percent": {"S 3p": 40, "In 5s": 34, "P 3p": 10, "In 5p": 1, "the rest": 16}}, "structure": {"cell": {"a": 8.393, "b": 8.218, "c": 11.914, "beta": 134.8}, "sites": [["In", "4e", 0.1212, 0.0238, 0.3812], ["P", "4e", 0.1554, 0.2574, 0.6495], ["S", "4e", 0.1827, 0.7597, 0.982], ["S", "4e", 0.2351, 0.2146, 0.0224], ["S", "4e", 0.2814, 0.0446, 0.7764], ["S", "4e", 0.3035, 0.034, 0.2848]], "relaxed_in": "r²SCAN+rVV10", "starting_structure": "a guess, made by putting other elements into another crystal's structure, and relaxing or resizing it with learned potentials"}, "ground_state": {"method": "r²SCAN+rVV10", "program": "our DFT code", "energy_above_hull_meV_per_atom": 24, "magnetic_order": "none"}, "notes_on_the_results": {"notes": ["Part of In 5p lies far down, among the s bands, which pull its lower mark down to −14.3 eV, and can pull its centre too, which comes out at −5.69 eV, so neither is given as a value.", "Part of P 3p lies far down, among the s bands, which pull its lower mark down to −13.0 eV, and can pull its centre too, which comes out at −7.46 eV, so neither is given as a value.", "The remaining notes are on the crystal's structure and ground state.", "Another structure of this formula, a measured one (COD 2106498) in space group I-4, lies 23 meV per atom below the crystal."]}, "run_times": {"this_property": ["Our DFT code, r²SCAN+rVV10 single point with density of states (24 atoms, 3×3×3 k-mesh, 7×7×7 k-mesh for the density of states): 49 s on 16 vCPUs (AMD EPYC)."]}}